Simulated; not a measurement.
{"formula": "Ba2IrTaO6", "space_group": "Fm-3m", "property": "band gap under pressure", "method": {"name": "r²SCAN, from cells of slightly less and more volume with the shape and atoms relaxed, at 0 K", "program": "dft", "known_error": "In our tests of r²SCAN on nine mostly stiff crystals without moments, the gap's dE/d ln V was on average 1.0 eV from the measured one and its dE/dP 7 meV per GPa, though a soft crystal's error per GPa can be many times that."}, "notes": ["The slopes leave out spin–orbit coupling, which can change them.", "The remaining notes are on the crystal's structure and ground state.", "In our tests on compounds of Rh, Ir, Pd, Pt or Au with oxygen or a halogen, the gap in r²SCAN was typically 30 to 50% narrower than HSE06's, which may itself be too wide.", "With spin–orbit coupling a gap in r²SCAN is usually too narrow, so it needn't be nearer the real one than the gap without."], "values": {"gap_slope_with_pressure_meV_per_GPa": 24.0, "gap_slope_with_log_volume_eV": -4.51, "least_direct_gap_slope_with_log_volume_eV": -4.52, "hydrostatic_bulk_modulus_GPa": 188}, "structure": {"cell": {"a": 8.116}, "sites": [["Ba", "8c", 0.25, 0.25, 0.25], ["Ir", "4a", 0, 0, 0], ["Ta", "4b", 0.5, 0.5, 0.5], ["O", "24e", 0.255, 0, 0]], "relaxed_in": "r²SCAN", "starting_structure": "a calculated one from the Alexandria database"}, "ground_state": {"method": "r²SCAN", "program": "dft", "energy_above_hull_meV_per_atom": 16, "band_gap_eV": 1.92, "band_gap_with_spin_orbit_eV": 1.8, "magnetic_order": "none"}, "notes_on_the_results": {"notes": ["With 2% less and more volume (steps of 0.02 in ln V), and the shape and atoms relaxed, the pressure changes by +3.94 and −3.58 GPa, which is a bulk modulus of 188 GPa.", "The r²SCAN gap changes by +92 meV when squeezed and by −89 meV when stretched, so dE/d ln V is −4.51 eV and dE/dP is 24.0 meV per GPa.", "The gap stays direct, so the least direct gap has nearly the same slope."]}, "run_times": {"this_property": ["r²SCAN relaxation in a fixed cell, 3 runs (10 atoms, 7×7×7 k-mesh): from 10 s (1 step) to 16 s (3 steps) on 4 vCPUs (AMD EPYC), summing to 41 s.", "r²SCAN single point with band energies, 3 runs (10 atoms, 4×4×4 k-mesh, bands at 23 k-points): 8 to 9 s each on 4 vCPUs (AMD EPYC), summing to 25 s.", "Together these used 4.4 vCPU-minutes."]}}